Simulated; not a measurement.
{"formula": "K2NaSnCl5", "space_group": "Cmc2_1", "property": "orbital make-up of the electronic states", "method": {"name": "r²SCAN+rVV10, with Löwdin's projections of the states", "program": "our DFT code", "known_error": "In our tests on 61 crystals, our DFT code and VASP agreed within 0.05 eV on a centre and 1 point on a share nine times in ten, but another choice of orbitals often changes a share by 10 to 60% of itself, and typically moves a centre by 0.1 eV, or by 0.3 for an early metal's d and 0.7 for a metal's p."}, "notes": ["Our DFT code projects the states on free atoms' orbitals, made orthogonal by Löwdin's method, and our own script averages over energy, so counts and shares are approximate.", "A shell's centre is the mean energy of the middle 80% of its filled states, over all its element's atoms, and its marks are the means around their 10% and 90% points. Its count includes its share of the bonds, so a formally empty shell has one too.", "Energies are from the valence-band top, and states are counted down to −17 eV. A shell may have gaps between its marks, so its centre is a mean and needn't be a level. Weight in a distant band can pull a mark far out, and the centre too.", "The shares of the highest filled and the lowest empty state are means over any states that are degenerate with them. Those within 0.3 eV can differ, since a flatter band nearby can outweigh that state.", "The rest of the states lies in shells that aren't named, such as most elements' outer s, or in no orbital, as between the atoms. Most metals' empty p shells aren't projected on, so their neighbours' counts and shares take in part of that weight.", "These states are calculated without spin–orbit coupling, which would split Sn 5p.", "The remaining notes are on the crystal's structure and ground state.", "The gap of a halide in r²SCAN+rVV10 is typically 25 to 35% too narrow, by our tests."], "caution": "The crystal's structure or ground state is in some doubt; see the notes after the results.", "values": {"filled_shells": {"K 3p": {"electrons_per_atom": 6.0, "centre_eV": -12.52, "lower_mark_eV": -12.6, "upper_mark_eV": -12.4}, "Sn 5s": {"electrons_per_atom": 1.9, "centre_eV": -4.71, "lower_mark_eV": -7.8, "upper_mark_eV": -0.2}, "Sn 5p": {"electrons_per_atom": 1.4, "centre_eV": null, "lower_mark_eV": null, "upper_mark_eV": -2.3}, "Cl 3p": {"electrons_per_atom": 5.6, "centre_eV": -2.3, "lower_mark_eV": -3.8, "upper_mark_eV": -1.2}}, "shares_within_0.3_eV_of_the_valence_band_top_percent": {"Cl 3p": 64, "Sn 5s": 31, "Sn 5p": 3, "the rest": 2}, "shares_within_0.3_eV_of_the_conduction_band_bottom_percent": {"Sn 5p": 68, "Cl 3p": 21, "the rest": 11}, "shares_of_the_highest_filled_state_percent": {"Cl 3p": 66, "Sn 5s": 29, "Sn 5p": 4, "the rest": 2}, "shares_of_the_lowest_empty_state_percent": {"Sn 5p": 70, "Cl 3p": 20, "the rest": 11}}, "structure": {"cell": {"a": 4.319, "b": 18.232, "c": 12.926}, "sites": [["K", "4a", 0, 0.1111, 0], ["K", "4a", 0, 0.1461, 0.3725], ["Na", "4a", 0, 0.2222, 0.6466], ["Sn", "4a", 0, 0.4626, 0.2193], ["Cl", "4a", 0, 0.0755, 0.6025], ["Cl", "4a", 0, 0.276, 1.0091], ["Cl", "4a", 0, 0.3284, 0.2933], ["Cl", "4a", 0, 0.3672, 0.6847], ["Cl", "4a", 0, 0.5037, 0.4192]], "relaxed_in": "r²SCAN+rVV10", "starting_structure": "a calculated one from the Alexandria database"}, "ground_state": {"method": "r²SCAN+rVV10", "program": "our DFT code", "energy_above_hull_meV_per_atom": 75, "magnetic_order": "none"}, "notes_on_the_results": {"notes": ["Part of Sn 5p lies far down, among the s bands, which pull its lower mark down to −14.9 eV, and can pull its centre too, which comes out at −4.98 eV, so neither is given as a value.", "The highest energy at which K 3p holds most of the states is −12.32 eV, and the next band begins 5.40 eV above that.", "The remaining notes are on the crystal's structure and ground state.", "The crystal's relaxation moved far from the starting structure."]}, "run_times": {"this_property": ["Our DFT code, r²SCAN+rVV10 single point with density of states (18 atoms, 108 k-points, 845-point k-mesh for the density of states): 2.7 min on 16 vCPUs (Intel Xeon)."]}}